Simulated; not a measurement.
{"formula": "Si2ON2", "space_group": "Cmc2_1", "property": "point defect", "of": {"defect": "F on N's site"}, "method": {"name": "r²SCAN supercell at one k-point, searched from several starting structures in PBEsol, corrected for its size, and set against HSE06's band edges, with the energies of the states that are stable or nearly so from a larger supercell of 160 atoms", "program": "VASP 6.6.1, with our DFT code for the band edges and the permittivity, and pydefect 0.10.1 for the correction", "known_error": "This sort of defect wasn't checked systematically, but donors' levels deeper than 0.1 eV were 0.4 eV from measured ones on average, and anion vacancies' 0.6 eV; formation energies were 0.5 eV off for Schottky and Frenkel pairs, nearly all in halides, and a like calculation of neutral oxygen vacancies was 0.8 eV off; those tests had no larger supercell."}, "notes": ["Charges from +2 to −4 were calculated, in a supercell of 80 atoms whose images lie 10.5 Å apart. There, at one mean-value k-point, away from Γ, VASP relaxed 32 defect structures with PBEsol, and then, with r²SCAN, the best at each charge that the defect held. A relaxation stops, often at its first step in the second functional, once it is predicted to gain under 4 meV more in the first or 8 meV in the second, and that gain is counted. One that runs out of steps may have up to 50 meV left. The size correction (after Kumagai and Oba) uses a static permittivity of 5.3 to 6.4 by axis.", "The remaining notes are on the crystal's structure and ground state.", "The gap in r²SCAN is typically 20 to 30% too narrow, by our tests."], "caution": "Some of these results are doubtful; see the notes after them.", "values": {"host_band_gap_eV": 6.61, "stable_charges": [2, 0, -1, -2], "transition_levels": [{"charges": "+2/0", "above_valence_band_eV": 2.68, "below_conduction_band_eV": 3.93}, {"charges": "0/-1", "above_valence_band_eV": 4.43, "below_conduction_band_eV": 2.18}, {"charges": "-1/-2", "above_valence_band_eV": 4.75, "below_conduction_band_eV": 1.86}], "formation_energy_with_fermi_level_at_valence_band_top_eV": {"+2": -1.53, "+1": 1.28, "0": 3.83, "-1": 8.26, "-2": 13.0, "-3": 20.34}, "formation_energy_with_fermi_level_in_mid_gap_eV": 3.83, "growth_for_these_energies": {"favours_the_defect": "most", "chemical_potentials_from_elements_at_0_K_eV": {"F": -4.25, "N": -2.3}, "in_equilibrium_with": ["elemental Si", "solid SiOF₂ from our own calculations"]}, "unpaired_electrons": {"+2": 0, "0": 0, "-1": 1, "-2": 0}, "capture_of_a_carrier": {"charge_before": 2, "captures": "electron", "zero_phonon_line_eV": 3.79, "relaxation_energy_eV": 2.56, "mean_phonon_energy_meV": 37, "huang_rhys_factor": 70.0, "classical_barrier_to_nonradiative_capture_eV": 0.15, "emission_peak_if_radiative_eV": 1.23, "emission_width_at_300_K_eV": 0.92}}, "structure": {"cell": {"a": 8.885, "b": 5.501, "c": 4.856}, "sites": [["Si", "8b", 0.1768, 0.1506, 0], ["O", "4a", 0, 0.2108, 0.0513], ["N", "8b", 0.2183, 0.1241, 0.6552]], "relaxed_in": "r²SCAN", "starting_structure": "a measured one from the Crystallography Open Database"}, "ground_state": {"method": "r²SCAN", "program": "our DFT code", "energy_above_hull_meV_per_atom": 0, "magnetic_order": "none"}, "notes_on_the_results": {"notes": ["Aligned by the mean electrostatic potential, HSE06's valence-band top lies 0.71 eV below r²SCAN's, and its conduction-band bottom 0.27 eV above r²SCAN's, whose gap is 5.63 eV with the supercell's settings. Unless it is said below, a deep level stays put while those edges move, so its depth changes by that edge's shift.", "With r²SCAN, VASP also relaxed the states that are stable or nearly so in a larger supercell, of 160 atoms whose images lie 13.2 Å apart, and corrected them likewise. That changed their energies by −0.07 eV at +2, −0.05 eV at +1, −0.12 eV at 0, +0.02 eV at −1 and −0.03 eV at −2. The results include those changes, while the structures, the relaxation that follows a capture and any other state's energy are the first cell's. Counting from the valence-band top, the first cell alone gave (+2/0) at 2.70 eV; (0/−1) at 4.29 eV; (−1/−2) at 4.79 eV. A still larger cell might move (0/−1) and the formation energy by up to as much again, either way.", "The level (+2/0) takes more than one electron at once (negative U), and there the charge +1 lies 0.14 eV higher.", "At a charge of +2, it has 2 Si at 1.77 to 1.80 Å, where N had 3 Si at 1.72 Å (of which 1 Si is now 2.90 Å away), and lies 0.3 Å off the site, and one Si atom has moved 0.9 Å away from the defect's site. At a charge of 0, it has 1 Si at 1.67 Å, where N had 3 Si at 1.72 Å (of which 2 Si are now 2.37 to 2.50 Å away), and lies 1.3 Å off the site. At a charge of −1, with one unpaired electron and 52% of the atoms' spin on two Si, it has 1 Si at 1.80 Å, where N had 3 Si at 1.72 Å (of which 2 Si are now 2.57 to 2.69 Å away), and lies 1.7 Å off the site. At a charge of −2, it has 2 Si at 1.93 to 2.17 Å and 1 O at 2.30 Å, where N had 3 Si at 1.72 Å (of which 2 Si are now 2.62 to 2.79 Å away), and lies 1.9 Å off the site.", "At a charge of +2 the defect can capture an electron from the conduction-band bottom, which frees 3.79 eV. The atoms then move, by 5.2 amu^½ Å in mass-weighted distance, and give 2.56 eV to phonons, so the emission peaks at 1.23 eV. Of that relaxation, 0.24 eV is the correction for the cell's size, mostly for the ions' polarisation beyond it. The motion and its forces are only those within the cell. By the forces that set off that motion, the phonons' mean energy is 37 meV, and so the Huang–Rhys factor is 70. That makes the band 0.72 eV wide at half its height in the cold, and 0.92 eV at 300 K. The two states' parabolas cross 0.15 eV up, which is the classical barrier to capture without light. Any error in HSE06's gap passes into these energies. This capture is at the level (+2/+1), 2.82 eV above the valence-band top and 3.79 eV below the conduction-band bottom. That isn't among the levels above, since the state at a charge of +1 misses being stable by 0.14 eV where it comes nearest. In that state, with one unpaired electron and 55% of the atoms' spin on one Si, it has 2 Si at 1.78 Å, where N had 3 Si at 1.72 Å (of which 1 Si is now 2.94 Å away), and one Si atom has moved 1.0 Å away from the defect's site. Stiff modes rule the phonons' mean energy, so the Huang–Rhys factor is a lower bound. The electron is taken from its band's edge, though by this method it first traps itself in this crystal, by perhaps 0.17 eV, which would lower the zero-phonon line by as much. In our tests in GaN, this method's emission peaks were 0.15 to 0.9 eV too low.", "With the Fermi level at the valence-band top, the formation energy is 27.81 eV at a charge of −4. By these runs that charge is never stable, and in a larger cell the defect may not keep it.", "F₂, N₂ and O₂ are taken as no richer than at 1000 K and 1 bar, and all else is at 0 K. With the Fermi level less than 0.77 eV above the valence-band top, or less than 0.11 eV below the conduction-band bottom, its energy is below zero, so it would form until it had pushed the Fermi level back.", "The size correction reaches 2.9 eV in the first supercell, so the energy at a charge of −3 is less sure. Only the nearest neighbours are listed, so longer bonds may be left out. HSE06 often makes so wide a gap too narrow, by a few tenths of an eV or, in the widest, by over 2 eV, so levels may lie further from one edge or both than is given, and one just inside the true gap may be missed. The edges' error also passes into the formation energies of charged states, and of those with a shallow or localised carrier.", "The functionals r²SCAN and HSE06 agree that this defect can turn positive (a donor level) or negative (an acceptor level), and that it is stable at a charge of +2, 0, −1 and −2. A level counts here however deep it is, and needn't dope the crystal. Of the levels that can be compared, (−1/−2) differs most: r²SCAN and HSE06 put it 72% and 70% of the way up their gaps, and differ by 2% of the gap. These results aren't independent: the hybrid starts from r²SCAN's structures and spins and tries no other charge, and r²SCAN takes HSE06's band edges. The defect wasn't calculated in DD-RSH-CAM."]}, "run_times": {"this_property": ["Our DFT code, r²SCAN single point (10 atoms, 72 k-points): 4 s on 4 vCPUs (AMD EPYC).", "Our DFT code, HSE06 single point with band energies (10 atoms, 60 k-points, bands at 2 k-points): 28 s on 16 vCPUs (AMD EPYC).", "Our DFT code, r²SCAN single point with band energies (10 atoms, 180 k-points, bands at 4 k-points): 5 s on 4 vCPUs (AMD EPYC).", "Our DFT code, r²SCAN DFPT Γ-point phonons, permittivity and Born charges with their ground state (10 atoms, 72 k-points, further k-points of its own for the field's response): 14 s on 16 vCPUs (AMD EPYC).", "pydefect, finite-size charge corrections, 38 runs: 2 to 5 s each on 4 vCPUs (AMD EPYC), summing to 90 s.", "Its runs, timed or not, include those on the perfect crystal, and any on an element, but not those behind its hull of competing phases."]}}